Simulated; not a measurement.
{"formula": "CrN", "space_group": "Fm-3m", "property": "a magnetic insulator's quasiparticle gap, and each spin's band edges", "method": {"name": "spin-polarised G₀W₀, starting from the crystal as relaxed in r²SCAN", "program": "VASP 6.6.1; our DFT code", "settings": {"start": "r²SCAN+U"}, "as_run": ["The shifts are those of like states in PBEsol+U, at the edges' k-points and others near them in energy. They are found in a fixed potential, so any reordering of the d orbitals is left out."], "by_quantity": ["band gap, least direct gap: G₀W₀ from r²SCAN+U", "band gap: G₀W₀ from r²SCAN+U with spin–orbit coupling"], "spin_orbit_shift_from": {"band gap": "PBEsol+U"}, "in_general": "One step of many-body perturbation theory corrects each spin's band edges, in the ground state's magnetic order. Multiplets and phonons are left out, as is spin–orbit coupling unless named. Against 15 magnets' measured, mostly optical gaps, G₀W₀ from r²SCAN missed by 0.35 eV on average. From HSE06 it was near for Mn²⁺, and otherwise 0.8–1.8 eV too wide. In one more, nearly gapless in r²SCAN, both were far too narrow. VASP calculates every self-energy. Our own scripts extrapolate its results in mesh and basis, carry the basis's effect from state to state by a fit, interpolate between k-points, and add spin–orbit shifts from r²SCAN+U, or else PBEsol+U.", "caveats": ["In tests on several magnets, a second GW code with other pseudopotentials gave gaps up to 0.6 eV wider or narrower, which the stated numerical error doesn't cover."]}, "caution": "Some of these results are doubtful; see the notes after them.", "values": {"band_gap_by_G₀W₀_from_r²SCAN+U_in_eV": 1.52, "least_direct_gap_within_one_spin_by_G₀W₀_from_r²SCAN+U_in_eV": 1.99, "splitting_of_the_conduction_edge_between_the_spins_by_G₀W₀_from_r²SCAN+U_in_eV": 0, "splitting_of_the_valence_edge_between_the_spins_by_G₀W₀_from_r²SCAN+U_in_eV": 0, "edges_in_opposite_spins_by_G₀W₀_from_r²SCAN+U": false, "band_gap_of_the_r²SCAN+U_run_from_which_G₀W₀_starts_in_eV": 1.38, "margin_from_the_conduction_edge_up_to_the_lowest_empty_d_level_by_G₀W₀_from_r²SCAN+U_in_eV": 0, "band_gap_by_G₀W₀_from_r²SCAN+U_with_spin–orbit_coupling_in_eV": 1.52, "splitting_of_the_conduction_edge_between_the_spins_by_G₀W₀_from_r²SCAN+U_with_spin–orbit_coupling_in_eV": 0, "margin_from_the_conduction_edge_up_to_the_lowest_empty_d_level_by_G₀W₀_from_r²SCAN+U_with_spin–orbit_coupling_in_eV": 0}, "structure": {"cell": {"a": 4.142}, "sites": [["Cr", "4a", 0, 0, 0], ["N", "4b", 0.5, 0.5, 0.5]], "relaxed_in": "r²SCAN", "starting_structure": "a measured one from the Crystallography Open Database"}, "notes_on_the_results": {"notes": ["G₀W₀ from r²SCAN+U, by VASP, on its structure and magnetic order from r²SCAN, with the screening's full dependence on frequency and without spin–orbit coupling or phonons. The start has a U of 3.5 eV on Cr, on which the result depends. G₀W₀'s self-energy takes that term's place.", "Band gap by G₀W₀: 1.52 eV, indirect. The least direct gap is 1.99 eV. That is in the zone of the magnetic cell, which is 4 times as large as the crystal's primitive cell and folds its bands.", "By their charge within the atoms' spheres, the states at the top are 58% N p and 19% Cr d, and those at the bottom 85% Cr d. In these runs r²SCAN+U's own gap is 1.38 eV. The electrons' permittivity ε∞, in the RPA on r²SCAN+U's orbitals, is 15.4 on the finest mesh. The quasiparticles' weights Z are 0.76 at the top and 0.73 at the bottom.", "Convergence: meshes of 16 and 24 k-points, with the screening and the empty bands cut off at 100 eV, put the two edge states 1.54 eV apart. Extrapolating the mesh changes that by +0.02 eV, and extrapolating the basis by −0.04 eV. These steps are numerical, and only their sum is G₀W₀'s gap. The basis's effect was found on a coarse mesh, with cutoffs of up to 400 eV, and carried to these states by a fit on their orbitals. The gap's numerical error is about ±0.12 eV, mostly from the basis.", "With spin–orbit coupling and the spins along c, the gap is 1.52 eV. The shifts are those of like states in PBEsol+U, at the edges' k-points and others near them in energy. They are found in a fixed potential, so any reordering of the d orbitals is left out. Self-consistent r²SCAN+U was tried first, but didn't finish, or didn't reach this state or find its like levels."], "on_the_method": {"caveats": ["Its least direct gap is in the zone of its magnetic cell, which is larger than the crystal's primitive cell and folds its bands, so an indirect gap can appear direct.", "The gap's numerical error is about ±0.12 eV, mostly from the basis."], "uncertainty_of_the_calculation": {"band gap": "0.12 eV"}}}, "run_times": {"this_calculation": ["Our DFT code, r²SCAN single point with band energies (8 atoms, 864 k-points, bands at 7 k-points, spin-polarised): 62 s on 4 vCPUs (Intel Xeon)."]}}